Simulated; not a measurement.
{"formula": "CuPtO2", "space_group": "Pmna", "property": "effective masses", "method": {"name": "r²SCAN without spin–orbit coupling or phonons, as the bare bands' conductivity masses, averaged over each edge's carriers at 300 K", "program": "The DFT code and BoltzTraP2 26.3.1", "known_error": "We have no test on magnets, whose masses depend strongly on the functional."}, "notes": ["A carrier's mass is the harmonic mean over directions.", "The distance to the next band is the least at one k-point, among the states within 0.1 eV of the edge.", "Spin–orbit coupling on its heavy atoms can change the masses markedly.", "The moments are held in their order, which a real crystal may have lost at 300 K. Another order, even of nearly the same energy, can halve or double a heavy mass.", "The remaining notes are on the crystal's structure and ground state.", "With spin–orbit coupling a gap in r²SCAN is usually too narrow, so it needn't be nearer the real one than the gap without.", "r²SCAN can choose the wrong magnetic order, or give one to a crystal that really has none."], "caution": "Some of these results are doubtful; see the notes after them.", "structure": {"cell": {"a": 5.236, "b": 4.231, "c": 4.254}, "sites": [["Cu", "2a", 0, 0, 0], ["Pt", "2c", 0.5, 0.5, 0], ["O", "4g", 0.25, 0.2363, 0.25]], "relaxed_in": "r²SCAN", "starting_structure": "a calculated one from the Materials Project"}, "values": {"electron_mass_mₑ": 1.5, "electron_masses_by_direction_mₑ": {"along b": 1.1, "along a": 1.5, "along c": 2.2}, "electron_density_of_states_mass_mₑ": 4.8, "effective_density_of_conduction_states_at_300_K_per_cm3": 2.6e+20, "distance_to_the_next_conduction_band_of_its_spin_eV": 0.0, "hole_mass_mₑ": 1.9, "hole_masses_by_direction_mₑ": {"along c": 1.6, "along b": 1.9, "along a": 2.4}, "hole_density_of_states_mass_mₑ": 3.0, "effective_density_of_valence_states_at_300_K_per_cm3": 1.3e+20, "distance_to_the_next_valence_band_of_its_spin_eV": 0.0}, "ground_state": {"method": "r²SCAN", "program": "dft", "energy_above_hull_meV_per_atom": 0, "magnetic_order": "antiferromagnetic"}, "notes_on_the_results": {"notes": ["The gap of these bands, 0.75 eV, is well under HSE06's, 2.48, but HSE06 can overstate the gaps of such compounds, so either may be the nearer.", "The magnetic cell is twice as large as the crystal's primitive cell. That folds the bands, so the next band can be the same one, brought from another wavevector.", "The remaining notes are on the crystal's structure and ground state.", "Without a U, the gap in r²SCAN of a compound with moments on an open d shell can be several times too narrow."]}, "run_times": {"this_property": ["r²SCAN single point with band energies, 7 runs (16 atoms, 448 k-points, spin-polarised): from 22 s (bands at 1 k-point) to 49 s (bands at 320 k-points) on 16 vCPUs (AMD EPYC), summing to 4.5 min.", "BoltzTraP2, band interpolation and Boltzmann transport (16 atoms, 12 bands, 796 irreducible k-points): 38 s on 4 vCPUs (AMD EPYC).", "Together these used 74 vCPU-minutes."]}}